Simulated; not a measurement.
{"property": "energy of a planar fault", "host": "ZnO", "host_structure": "wurtzite", "fault": "I1 stacking fault on (0 0 0 1)", "condition": "2×10²⁰ free electrons per cm³", "series": ["The I1 stacking fault on (0 0 0 1) in wurtzite ZnO, by free carriers"], "definition": "The energy is the excess over the perfect crystal, for each unit of the fault's area. The carriers have a uniform background of opposite charge in place of dopants, in the neutral crystal's lattice. The smearing weakens their binding, and a deep level can draw only on the carriers of this short cell.", "method": "r²SCAN, with plane waves and PAW, in a periodic cell of 38 atoms with no vacuum, and one fault in its 50 Å. The stacking defines the structure, so none was searched for. The atoms and the cell relaxed along the normal, keeping the threefold symmetry. The plane waves faded out smoothly about a cutoff of 540 eV, with Gaussian smearing of 0.1 eV, and energies are taken to zero width. It was relaxed on 16×16×1 (generalised) k-points, and its energy is on 31×31×2 (generalised). The DFT code's search for lower electronic states ran on each final structure, on the coarser mesh, and included magnetic ones. HSE06, PBEsol and LDA repeated it as single points on r²SCAN's structures, at 510, 510 and 510 eV. The structures were scaled by 0.999 for PBEsol and 0.986 for LDA, which brings the pure host to that functional's own volume. HSE06 took the coarser mesh, and its energies add r²SCAN's change from that to the finer one. There is no spin–orbit coupling, and no vibration or temperature. Neighbours are listed out to 2.40 Å, or to 1.22 times the nearest one's distance if that is more.", "known_errors": "Against measured intrinsic, I2 and single Shockley faults in 20 semiconductors, the median error was 10% (6 mJ/m²) in r²SCAN, 11% in HSE06, 18% in PBEsol and 29% in LDA. r²SCAN missed by a factor of 1.7 to 4.6 in ZnO, where it was low, and in GaN, InN, BeO, ZnS and ZnSe, where it was high. Other stackings' energies weren't checked. Cells half as long again moved 14 faults' energies by 1.2 mJ/m² (0.5%) on average, and at most by 9 (2.5%). The effect of strain or of carriers hasn't been checked against measurements.", "fault_energy_mJ_per_m2": {"r2SCAN": 33.0, "HSE06": 39.6, "PBEsol": 25.6, "LDA": 24.5}, "agreement": "The methods agree on the sign. They span 15.1, or 49% of their mean size.", "at_the_fault_r2SCAN": {"energy_for_each_cell_of_the_plane_meV": 18.7, "area_of_that_cell_ang2": 9.07, "on_the_coarser_mesh_mJ_per_m2": 34.2, "expansion_along_the_normal_ang": 0.013, "layers_by_cubic_or_hexagonal_stacking": "hhhhhhhhhchhhhhhhhh", "nearest_inequivalent_atoms": [{"element": "O", "height_ang": -4.23, "stacking": "hexagonal", "neighbours_ang": "3 Zn at 1.971, 1 Zn at 1.977", "bader_charge_e": -1.29}, {"element": "Zn", "height_ang": -3.6, "stacking": "hexagonal", "neighbours_ang": "3 O at 1.971, 1 O at 1.977", "bader_charge_e": 1.29}, {"element": "O", "height_ang": -1.62, "stacking": "hexagonal", "neighbours_ang": "3 Zn at 1.972, 1 Zn at 1.977", "bader_charge_e": -1.29}, {"element": "Zn", "height_ang": -0.99, "stacking": "cubic", "neighbours_ang": "3 O at 1.972, 1 O at 1.983", "bader_charge_e": 1.28}, {"element": "O", "height_ang": 0.99, "stacking": "cubic", "neighbours_ang": "3 Zn at 1.971, 1 Zn at 1.983", "bader_charge_e": -1.29}, {"element": "Zn", "height_ang": 1.62, "stacking": "hexagonal", "neighbours_ang": "3 O at 1.971, 1 O at 1.978", "bader_charge_e": 1.28}, {"element": "O", "height_ang": 3.6, "stacking": "hexagonal", "neighbours_ang": "3 Zn at 1.971, 1 Zn at 1.978", "bader_charge_e": -1.29}, {"element": "Zn", "height_ang": 4.23, "stacking": "hexagonal", "neighbours_ang": "3 O at 1.971, 1 O at 1.978", "bader_charge_e": 1.29}]}, "perfect_crystal_r2SCAN": {"space_group": "P6_3mc (186)", "unstrained_cell_to_which_the_indices_refer": {"a_ang": 3.236, "b_ang": 3.236, "c_ang": 5.212, "alpha": 90.0, "beta": 90.0, "gamma": 120.0}, "bulk_modulus_at_fixed_shape_and_sites_GPa": 150, "unstrained_gap_eV": 1.26, "atoms": [{"element": "O", "neighbours_ang": "3 Zn at 1.971, 1 Zn at 1.979", "bader_charge_e": -1.29}, {"element": "Zn", "neighbours_ang": "3 O at 1.971, 1 O at 1.979", "bader_charge_e": 1.29}]}, "structure_r2SCAN": {"space_group": "R3m (160)", "cell_ang": [[3.236, 0.0, 0.0], [1.618, 2.802, 0.0], [-1.618, 0.934, 49.524]], "atoms_ang": ["Zn 0.000 0.000 -0.007", "O 1.618 2.802 1.972", "Zn 1.618 0.934 2.599", "O 1.618 0.934 4.578", "Zn 1.618 2.802 5.205", "O 1.618 2.802 7.184", "Zn 1.618 0.934 7.811", "O 1.618 0.934 9.790", "Zn 1.618 2.802 10.417", "O 1.618 2.802 12.395", "Zn 1.618 0.934 13.024", "O 1.618 0.934 15.001", "Zn 1.618 2.802 15.630", "O 1.618 2.802 17.608", "Zn 1.618 0.934 18.237", "O 1.618 0.934 20.214", "Zn 1.618 2.802 20.843", "O 1.618 2.802 22.820", "Zn 1.618 0.934 23.451", "O 1.618 0.934 25.434", "Zn 0.000 1.868 26.063", "O 0.000 1.868 28.041", "Zn 1.618 0.934 28.670", "O 1.618 0.934 30.648", "Zn 0.000 1.868 31.276", "O 0.000 1.868 33.254", "Zn 1.618 0.934 33.882", "O 1.618 0.934 35.860", "Zn 0.000 1.868 36.487", "O 0.000 1.868 38.466", "Zn 1.618 0.934 39.093", "O 1.618 0.934 41.072", "Zn 0.000 1.868 41.699", "O 0.000 1.868 43.678", "Zn 1.618 0.934 44.305", "O 1.618 0.934 46.284", "Zn 0.000 1.868 46.911", "O 0.000 1.868 48.890"]}, "run_times": ["r²SCAN relaxation of the perfect crystal, in the DFT code (4 atoms): 13 s on 8 vCPUs (AMD EPYC).", "r²SCAN relaxation of a fault, with single points of it and of the perfect crystal, in the DFT code, in which at least one calculation stopped for want of memory (38 atoms): 634 s on 16 vCPUs (AMD EPYC).", "HSE06 single points on r²SCAN's structures, in the DFT code (38 atoms): 2,417 s on 32 vCPUs (AMD EPYC 9755).", "PBEsol search for the perfect crystal's volume, in the DFT code (4 atoms): 4 s on 8 vCPUs (AMD EPYC).", "PBEsol single points on r²SCAN's structures, in the DFT code (38 atoms): 519 s on 32 vCPUs (Intel Xeon).", "LDA search for the perfect crystal's volume, in the DFT code (4 atoms): 6 s on 8 vCPUs (AMD EPYC).", "LDA single points on r²SCAN's structures, in the DFT code (38 atoms): 513 s on 32 vCPUs (Intel Xeon)."]}